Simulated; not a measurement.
{"formula": "SrCuSi2", "space_group": "Pnma", "property": "Bader charges", "method": {"name": "r²SCAN, with Bader's analysis of the density", "program": "our DFT code", "known_error": "In our tests on over 100 crystals, our DFT code's and VASP's mean charges of an element differed by 0.01 e in the median, and by about 0.3 e at most, in perchlorates, where our DFT code's match a calculation with all the electrons."}, "notes": ["Sites are numbered by element in the order of the structure's list, and are given only where an element's atoms differ by 0.05 e or more.", "A Bader charge is not an oxidation state: in a salt it's usually smaller, and in an alloy it also counts how the atoms share the space.", "Our own script averages the atoms' charges, and gives any maximum of the density on a bond between two like atoms of a non-metal or metalloid to those atoms.", "Electrons between the atoms, as in an electride, count as an atom's unless the density has a maximum there."], "values": {"mean_charges_e": {"Sr": 1.34, "Cu": -0.2, "Si": -0.57}, "charges_of_unlike_sites_e": {"Si1": -0.46, "Si2": -0.69}, "mean_basin_volumes_Å3": {"Sr": 18.3, "Cu": 16.4, "Si": 21.8}}, "structure": {"cell": {"a": 7.11, "b": 4.087, "c": 10.788}, "sites": [["Sr", "4c", 0.128, 0.25, 0.1322], ["Cu", "4c", 0.131, 0.25, 0.4263], ["Si", "4c", 0.039, 0.25, 0.6458], ["Si", "4c", 0.2077, 0.25, 0.8443]], "relaxed_in": "r²SCAN", "starting_structure": "a calculated one from the Alexandria database"}, "ground_state": {"method": "r²SCAN", "program": "our DFT code", "energy_above_hull_meV_per_atom": 59, "magnetic_order": "none"}, "run_times": {"this_property": ["Our DFT code, r²SCAN single point with Bader charges (16 atoms, 270 k-points): 19 s on 16 vCPUs (Intel Xeon)."]}}